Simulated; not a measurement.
{"formula": "W2Ir3Zn", "space_group": "P4/mmm", "property": "relaxed structure and formation energy", "method": {"name": "r²SCAN", "program": "our DFT code", "known_error": "On alloys and other crystals with few anions or none in our tests, it missed measured formation enthalpies by 0.05 eV per atom and volumes by 1.5% on average. Its competing phases and elements may have used any of our builds. Put on one zero, their energies agreed within 0.13 meV per atom in nine of ten, but about one magnetic run in fifty ended in another state."}, "notes": ["A learned potential took the relaxation's first steps, and DFT finished it. No distortion of lower symmetry was looked for, except any that an order of spins or orbitals brings, so the crystal may be unstable against one.", "The values with spin–orbit coupling rest on a further run, with no atom moved. All the others leave it out. In our tests on six compounds, our DFT code and VASP differed by 0.01 eV per atom on average in the coupling's effect on the formation energy.", "The hull is built from a list of measured and predicted phases of these elements, in the same method. Most of those were relaxed by a learned potential and then loosely by DFT, which in a few left the potential's cell as it was.", "In our tests the cohesive energies of 22 transition metals missed by 0.4 eV per atom on average, and a compound carries its elements' errors in proportion.", "The states at the Fermi level are averaged over about 0.1 eV.", "A label such as Ir1 counts that element's sites, in the structure's order.", "The formation energy is relative to bcc W, fcc Ir and hcp Zn.", "Our list of phases has no other structure of this formula, so none was compared."], "values": {"formation_energy_eV_per_atom": -0.321, "energy_above_hull_meV_per_atom": 3, "cohesive_energy_eV_per_atom": 6.78, "band_gap_eV": 0.0, "states_at_fermi_level_per_eV_per_atom": 0.42, "unenhanced_sommerfeld_coefficient_mJ_per_K2_per_mol_of_atoms": 0.98, "density_g_per_cm3": 19.29, "volume_Å3_per_atom": 14.49, "magnetic_order": "none", "formation_energy_with_spin_orbit_eV_per_atom": -0.306, "band_gap_with_spin_orbit_eV": 0.0, "states_at_fermi_level_with_spin_orbit_per_eV_per_atom": 0.45, "dimensions_of_bonding": 3, "is_polar": false, "nearest_neighbours_Å": {"Ir–Zn": 2.66, "W–Ir": 2.69}, "neighbours": {"W": "8 Ir (4 at 2.69 and 4 at 2.77 Å) and 4 W at 2.80 Å [cuboctahedron]", "Ir1": "8 W at 2.77 Å and 4 Ir at 2.80 Å [cuboctahedron]", "Ir2": "4 Zn at 2.66 Å, 4 W at 2.69 Å and 4 Ir at 2.80 Å [cuboctahedron]", "Zn": "8 Ir at 2.66 Å and 4 Zn at 2.80 Å [cuboctahedron]"}, "shortest_distances_of_other_pairs_Å": {"W–Zn": 3.59}, "lowest_mixture_of_other_formulas": [{"formula": "WIr2Zn", "space_group": "P4/mmm", "share_of_atoms": 0.667, "formation_energy_eV_per_atom": -0.336, "structure_is_from": "Alexandria"}, {"formula": "WIr", "space_group": "Pmma", "share_of_atoms": 0.333, "formation_energy_eV_per_atom": -0.301, "structure_is_from": "the Materials Project"}], "energy_above_that_mixture_meV_per_atom": 3}, "structure": {"cell": {"a": 2.802, "c": 11.071}, "sites": [["W", "2g", 0, 0, 0.1753], ["Ir", "1c", 0.5, 0.5, 0], ["Ir", "2h", 0.5, 0.5, 0.3391], ["Zn", "1b", 0, 0, 0.5]], "relaxed_in": "r²SCAN", "before_relaxation": {"source": "a calculated one from the Alexandria database", "space_group": "P4/mmm", "cell": {"a": 2.823, "c": 11.201}, "sites": [["W", "2g", 0, 0, 0.1744], ["Ir", "1c", 0.5, 0.5, 0], ["Ir", "2h", 0.5, 0.5, 0.3371], ["Zn", "1b", 0, 0, 0.5]]}}, "notes_on_the_results": {"notes": ["No lower state came from starting with parallel or opposed spins."]}, "run_times": {"relaxation_and_ground_state": ["The learned potential PET-MAD, first guess at the structure, which DFT may not use (6 atoms): 14 s on 4 vCPUs (AMD EPYC).", "Our DFT code, r²SCAN single point, 12 runs: from 6 s (6 atoms, 392 k-points, light settings) to 22 s (12 atoms, 196 k-points, spin-polarised, light settings) on 4 vCPUs (AMD EPYC), summing to 2.4 min.", "Our DFT code, r²SCAN relaxation (6 atoms, 484 k-points, 5 steps): 12 s on 4 vCPUs (AMD EPYC).", "Our DFT code, r²SCAN relaxation (6 atoms, 972 k-points, 4 steps): 8 s on 16 vCPUs (AMD EPYC).", "Our DFT code, r²SCAN single point with band energies (6 atoms, 512 k-points, bands at 241 k-points): 12 s on 4 vCPUs (AMD EPYC).", "Our DFT code, r²SCAN single point with density of states (6 atoms, 200 k-points, 1,600-point k-mesh for the density of states): 13 s on 4 vCPUs (AMD EPYC).", "Our DFT code, r²SCAN+SOC single point with density of states (6 atoms, 200 k-points, 1,600-point k-mesh for the density of states): 15 s on 16 vCPUs (AMD EPYC).", "Together these used 19 vCPU-minutes."]}}